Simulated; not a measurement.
{"formula": "NiRhZnSn", "space_group": "F-43m", "property": "plasma frequency and Fermi velocity", "method": {"name": "r²SCAN", "program": "The DFT code and BoltzTraP2 26.3.1", "known_error": "In our tests on 28 metals, its plasma frequencies missed the measured ones by 13% in the median and were mostly too high, most of all in the magnets Fe and FeSn, at 1.7 and 2.6 times the measured."}, "notes": ["BoltzTraP2 interpolated the bands from 120 irreducible k-points. The sums over the Fermi surface are at 300 K, without spin–orbit coupling. The plasma frequency is Drude's, unscreened. All electrons are taken to have one mean free path λ, which isn't calculated. Correlations that make electrons heavier are left out."], "structure": {"cell": {"a": 6.121}, "sites": [["Ni", "4a", 0, 0, 0], ["Rh", "4b", 0.5, 0.5, 0.5], ["Zn", "4c", 0.25, 0.25, 0.25], ["Sn", "4d", 0.75, 0.75, 0.75]], "relaxed_in": "r²SCAN", "starting_structure": "a calculated one from the Open Quantum Materials Database"}, "values": {"plasma_frequency_eV": 6.29, "rms_fermi_velocity_1e5_m_per_s": 6.03, "resistivity_times_mean_free_path_1e-16_ohm_m2": 8.03}, "ground_state": {"method": "r²SCAN", "program": "dft", "energy_above_hull_meV_per_atom": 95, "magnetic_order": "none"}, "notes_on_the_results": {"notes": ["On their own k-mesh, these sums have 0.60 states per eV and atom at the Fermi level."]}, "run_times": {"this_property": ["r²SCAN single point with band energies, 3 runs (4 atoms, 9×9×9 k-mesh): from 4 s (bands at 56 k-points) to 13 s (bands at 320 k-points) on 4 vCPUs (AMD EPYC), summing to 23 s.", "BoltzTraP2, band interpolation and Boltzmann transport, 2 runs (4 atoms, 3 bands): 7 s (56 irreducible k-points) and 8 s (120 irreducible k-points) on 4 vCPUs (AMD EPYC).", "Together these used 2.5 vCPU-minutes."]}}